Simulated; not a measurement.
{"formula": "K2Se", "space_group": "Fm-3m", "property": "the band gap in the modified Becke–Johnson potential, a semilocal stand-in for a hybrid", "method": {"name": "the mBJ potential, starting from the crystal as relaxed in r²SCAN+rVV10", "program": "VASP 6.6.1", "run_in": "mBJ", "in_general": "Tran and Blaha's potential (2009) is made for gaps. It is self-consistent on the ground state's structure and magnetic order, without spin–orbit coupling. In our tests against measured gaps, it erred by 0.2 eV without bias for 29 common s–p semiconductors, where r²SCAN was 0.55 too low. mBJ averaged 0.7 too low for wide-gap insulators, 0.4 for empty d shells and 1.3 for copper(I). Open d shells can be far off. VASP gives the potential and its levels, and our own scripts find the band edges.", "caveats": ["The authors of mBJ fitted its two parameters to the measured band gaps of 23 solids, and this crystal may have been among them."]}, "values": {"band_gap_in_mBJ_in_eV": 4.35, "excess_of_the_least_direct_gap_over_the_band_gap_in_mBJ_in_eV": 0.12}, "structure": {"cell": {"a": 7.628}, "sites": [["K", "8c", 0.25, 0.25, 0.25], ["Se", "4a", 0, 0, 0]], "relaxed_in": "r²SCAN+rVV10", "starting_structure": "a measured one from the Crystallography Open Database"}, "notes_on_the_results": {"notes": ["Band gap in mBJ, by VASP, on the structure that r²SCAN+rVV10 gave: 4.35 eV, indirect, from X to Γ. The least direct gap is 4.47 eV, at Γ.", "The potential's strength c, which follows from the cell's mean of |∇ρ|/ρ, is 1.32. Becke and Johnson's own potential has c = 1.", "Band gap in r²SCAN+rVV10 itself, by our DFT code in the ground state: 2.49 eV, indirect, from X to Γ."]}, "run_times": {"this_calculation": ["VASP, mBJ ground state and band-edge search (3 atoms, 5×5×5 k-mesh): 49 s on 16 vCPUs (AMD EPYC)."]}}